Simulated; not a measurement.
{"formula": "NaScPaSe4", "space_group": "Imma", "property": "magnetic ordering temperature, exchange couplings and magnons", "method": {"name": "r²SCAN+rVV10 fit to collinear orders' energies, with a classical Monte Carlo", "program": "The DFT code and UppASD 6.0.2", "known_error": "Our tests had too few crystals with such spins to give its error."}, "notes": ["The couplings are from the energies of collinear orders, with the relaxed crystal held. 14 runs were made, in cells of up to 28 atoms. The k-meshes have 24 to 48 points.", "The Curie–Weiss temperature is much rougher than an ordering temperature, and can have the wrong sign where couplings compete.", "With the same couplings, quantum spins S would have mean-field and Curie–Weiss temperatures (S + 1)/S times as large as these classical ones.", "The remaining notes are on the crystal's structure and ground state.", "Few compounds of Pa have been made, so a missing competing phase is likelier than usual.", "A partly filled 5f shell has several states in r²SCAN, and a calculation can end in one that is up to 0.1 eV per atom above the lowest, with another gap and another ranking of the magnetic orders.", "r²SCAN puts the filled 5f levels of protactinium too high and the empty ones too low, so the real gap may be much wider than r²SCAN's.", "The ground state's band edges weren't searched for again with spin–orbit coupling, so its gap with that may be too wide. The ground state's two gaps alone don't show whether spin–orbit coupling has inverted the bands.", "With spin–orbit coupling a gap in r²SCAN+rVV10 is usually too narrow, unless the bands are inverted, so it needn't be nearer the real one than the gap without.", "r²SCAN+rVV10 can choose the wrong magnetic order, or give one to a crystal that really has none."], "caution": "Some of these results are doubtful; see the notes after them.", "structure": {"cell": {"a": 7.999, "b": 8.688, "c": 11.458}, "sites": [["Na", "4e", 0, 0.25, 0.6483], ["Sc", "4c", 0.25, 0.25, 0.25], ["Pa", "4a", 0, 0, 0], ["Se", "8h", 0, 0.0383, 0.2471], ["Se", "8i", 0.2355, 0.25, 0.0111]], "relaxed_in": "r²SCAN+rVV10", "starting_structure": "a calculated one from the Alexandria database"}, "values": {"neel_temperature_K": null}, "ground_state": {"method": "r²SCAN+rVV10", "program": "dft", "energy_above_hull_meV_per_atom": 74, "magnetic_order": "antiferromagnetic"}, "notes_on_the_results": {"notes": ["Those differ slightly, which adds to the error of any difference between the runs, and can by itself fail a check.", "Because of the f moments of Pa, none of the figures below is given as a value.", "They are fitted to E = −Σ J e·e over pairs of unit vectors, so a positive J favours parallel spins. There are 6 couplings, out to 8.7 Å, which take in those of longer bonds. Of the couplings, 2 are too small to tell from none, and taken as none. The fit misses the energies by 0.06 meV per spin, where those energies span 2.1 meV per spin. So large a misfit could hide weak couplings that matter, so the results are rough. The spins are Pa 1.0 μB, by the orders' net moments. Spin–orbit coupling is left out, and the functional describes the f moments of Pa badly, so what follows may be far from the truth.", "The chief couplings in meV, each with the first atom's number of such neighbours and how their spins lie: Pa–Pa −0.49 (2 at 4.34 Å, opposed), +0.28 (4 at 6.99 Å, parallel), −0.22 (4 at 8.23 Å, opposed), −0.09 (2 at 8.69 Å, parallel).", "All of one atom's couplings add up to: Pa +2.83 meV. In such a sum each counts as positive where it favours this order. In the model, parallel spins lie 1.9 meV per spin above this order, with the structure held.", "In the model this order is stable against every small turn, so no spiral, canting or other order lies lower.", "In a classical Monte Carlo (UppASD) it orders at 8.2 K, against 11 K in mean field. The Curie–Weiss temperature is −3.5 K for these classical spins.", "Magnons, by UppASD's linear spin-wave theory without anisotropy: their band is 8.2 meV wide, and long waves travel at 3.4 km/s in the fastest direction and 2.0 in the slowest.", "The remaining notes are on the crystal's structure and ground state.", "The ground state's moments on protactinium are the spins alone, without the orbital moments that spin–orbit coupling brings. The real moments on protactinium, and their order, may be quite different, or they may vanish."]}, "run_times": {"this_property": ["r²SCAN+rVV10 single point, 12 runs (28 atoms, spin-polarised): from 21 s to 77 s (both of those: 24 k-points) on 16 vCPUs (Intel Xeon), summing to 8.5 min.", "r²SCAN+rVV10 single point (14 atoms, 48 k-points, spin-polarised): 40 s on 4 vCPUs (Intel Xeon).", "r²SCAN+rVV10 single point (14 atoms, 48 k-points, spin-polarised): 2.5 min on 16 vCPUs (Intel Xeon).", "UppASD, classical Heisenberg Monte Carlo temperature scan with the model's ground state and spin waves (4 spins and 24 couplings per cell, supercells of some thousands of spins): 17 s on 16 vCPUs (AMD EPYC).", "Together these used 3.0 vCPU-hours."]}}